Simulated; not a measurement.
{"formula": "FeSe2", "space_group": "Pnnm", "property": "the elastic constants, and the bulk, shear and Young's moduli", "method": {"name": "small strains, starting from the crystal as relaxed in MS2", "program": "VASP 6.6.1", "run_in": "MS2", "as_run": ["VASP strained the relaxed crystal, in MS2."], "in_general": "The cell is strained slightly along each independent direction, its atoms are relaxed, and the elastic constants are read from the stresses, in the ground state's own method and magnetic order. The moduli are Hill's means for a dense polycrystal at 0 K. They say how a perfect crystal gives at first, and nothing of when it yields or breaks. Our DFT code, VASP or ABINIT gives the forces and stresses, and our own scripts fit the constants to them. Outside our DFT code they also relax the atoms, and they correct VASP's stress for its cutoff."}, "notes": ["VASP strained the relaxed crystal, in MS2."], "values": {"bulk_modulus_in_GPa": 119, "shear_modulus_in_GPa": 100, "Young's_modulus_in_GPa": 234}, "structure": {"cell": {"a": 4.754, "b": 5.759, "c": 3.596}, "sites": [["Fe", "2a", 0, 0, 0], ["Se", "4g", 0.2094, 0.3726, 0]], "relaxed_in": "MS2", "starting_structure": "a measured one from the Crystallography Open Database"}, "notes_on_the_results": {"notes": ["Elastic constants in GPa (atoms relaxed under strains of about 1%, x along a and y in the plane of a and b): C₁₁ = 249, C₁₂ = 38.3, C₁₃ = 75.9, C₂₂ = 301, C₂₃ = 30.0, C₃₃ = 232, C₄₄ = 74.0, C₅₅ = 107, C₆₆ = 118.", "A polycrystal, by Hill's mean: bulk modulus 119 GPa, shear modulus 100 GPa, Young's modulus 234 GPa, Poisson's ratio 0.17."]}, "run_times": {"this_calculation": ["The learned potential PET-OMat, finite-difference Hessian to precondition DFT's relaxation, 6 runs (6 atoms): 17 to 18 s each on 4 vCPUs (AMD EPYC), summing to 1.8 min.", "VASP, MS2 relaxation in a fixed cell for the elastic constants, 6 runs (6 atoms, 200 k-points, 3 steps): 3.1 to 3.8 min each on 16 vCPUs, summing to 21 min.", "Together these used 5.8 vCPU-hours."]}}